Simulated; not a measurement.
{"subject": "Diffusion of one W adatom on Cu(111) with Au in a quarter of its top layer", "series": ["Adatoms on Cu(111) with Au in a quarter of its top layer, in which the adatom changes", "W adatoms on Cu(111), with a solute in a quarter of its top layer, in which the solute changes"], "substrate": "The cell has Au₄Cu₆₀ and one adatom, in 10.07 × 10.07 Å at 60°, and is 21.7 Å high. It was cut from the fcc crystal (a = 3.561 Å in r²SCAN+rVV10), with close-packed rows along x, and its lowest 32 atoms are held. The added element's arrangement is a chosen model, p(2×2), and wasn't compared with others, such as mixed, clustered or misfitted ones. The clean slab was relaxed in each semilocal method, also from one random shake, which found nothing lower by over 0.02 eV. No other reconstruction was tried, whatever the real face does.", "method": {"r²SCAN+rVV10": "Plane-wave PAW in the DFT code, with a cutoff of 450 eV (the middle of a smooth one), 3 × 3 k-points centred on Γ, Gaussian smearing of 0.15 eV extrapolated to zero, and a dipole correction. Spin is collinear, with a free moment. Each site and saddle is converged to 0.03 eV/Å on DFT's own forces, and each saddle's DFT curvature along its path is negative or nearly zero, unless a doubt says otherwise. Forces had an SCF tolerance of 1e-6 eV an atom, which is looser than the default. Each energy had the default, and the program's search for lower electronic states.", "PBEsol": "Converged in the same way at its own lattice constant (+0.1%), with a cutoff of 420 eV. Its points began at r²SCAN+rVV10's, and it had no search of its own for other sites or paths.", "RPBE": "Converged in the same way at its own lattice constant (+3.2%), with a cutoff of 420 eV. Its points began at r²SCAN+rVV10's, and it had no search of its own for other sites or paths.", "search": "The learned potential PET-MAD-S v1.6.0 and then PET-OMat-S v1.0.0, corrected to this case's 43 r²SCAN+rVV10 points, proposed the structures. From 10 unlike places it found 2 sites and traced 3 paths between sites, and 6 exchanges with one surface atom, of which DFT followed the lowest if it came within about 0.6 eV of the hops. Every energy here is DFT's, but which sites a saddle joins, and the stability of each point in other directions, rest on that corrected potential.", "left_out": "The energies have no zero-point or thermal part, and no spin–orbit coupling. The cell is neutral, and the surface has no defects but those named."}, "known_errors": ["No measurement on a strained, capped, alloyed or partly covered metal was compared. Against 87 measured barriers on flat faces, mostly of metals, r²SCAN+rVV10's median error is 26% (0.08 eV), more often too high than too low, which misses our mark of 20%. Between cases that share an adatom or a substrate and differ by over 0.1 eV, it has the right order in 169 of 186 pairs, with a mean error of 47% of the mean difference. The measurements have errors too, and those of different laboratories sometimes differ severalfold. On the 67 that all three have, the median errors are 25% in r²SCAN+rVV10, 26% in PBEsol and 19% in RPBE.", "Against 26 measured adsorption energies of metal atoms, nearly all on metals, r²SCAN+rVV10's median error is 26% (0.53 eV; always guessing the measured median gives 15%), and it binds too strongly in 21. That misses our mark of 10%.", "A harder search from other starts, begun on another potential, was made for 24 random cases of this sort. It changed none of 31 barriers by over 0.03 eV, and 2 more had a value in only one of the searches. Rearranged structures are only met by chance, and it met one over 0.1 eV below the usual search's lowest in 1 of those cases. In one its lowest site was 1.6 eV (20%) higher.", "In 15 random cases on flat metals, two more layers with a finer k-mesh and more vacuum changed barriers by a mean of 0.01 eV (2% of their mean size) and at most 0.03 eV, and adsorption energies by a mean of 0.04 eV (1% or less of their mean size) and at most 0.14 eV. In 1 case the larger cell gave no barrier. In one more the two cells' lowest sites were unlike structures, 2.8 eV apart.", "In 11 random cases on flat metals, a wider cell changed barriers by a mean of 0.01 eV (3% of their mean size) and at most 0.07 eV, and adsorption energies by a mean of 0.04 eV (1% of their mean size) and at most 0.11 eV. In one more the two cells' lowest sites were unlike structures, 1.1 eV apart."], "meanings": "An adsorption energy is from the clean slab and the free atom, and is negative where the atom binds. A barrier for hopping is the highest saddle on the lowest route that was found from the adatom's lowest site to a copy of it, less that site's energy. A structure counts as rearranged, and not as a site, if an atom of the slab has left its place, or if the adatom lies over 2 Å below where it would touch the slab from above (by covalent radii). In an exchange the adatom takes a surface atom's place, and that atom becomes the adatom. Its barrier also counts from the lowest site.", "energies_eV": {"barrier for hopping, in the easiest direction": {"r²SCAN+rVV10": 0.201, "PBEsol": 0.217, "RPBE": 0.194}, "barrier for exchange with a surface atom": {"r²SCAN+rVV10": 0.752, "PBEsol": 0.697, "RPBE": 0.614}, "adsorption energy": {"r²SCAN+rVV10": -3.164, "PBEsol": -3.642, "RPBE": -2.59}, "energy after an exchange, from the adatom's lowest site": {"r²SCAN+rVV10": -1.615}}, "agreement_between_methods": ["The barrier for hopping spans 0.023 eV among these 3 methods, or 11% of their mean size.", "The adsorption energy spans 1.052 eV among these 3 methods, or 34% of their mean size.", "Of the easiest hop and exchange, the easiest hop is lower in r²SCAN+rVV10, PBEsol and RPBE.", "They agree on the sign of each energy that more than one of them gives."], "rates_per_second": {"about": "At 25, 100, 250 and 400 °C, for crossing one copy of that saddle from the site that its barrier counts from, by transition-state theory with no tunnelling or recrossing. Every method takes r²SCAN+rVV10's prefactors, which treat the adatom alone, on a held slab, as a quantum harmonic oscillator. The prefactors haven't been checked against measurements, and an error of 0.1 eV in a barrier changes a rate 49-fold at 25 °C and 5.6-fold at 400 °C.", "hopping, in the easiest direction": {"prefactor": "1.5e12, 1.5e12, 1.5e12, 1.5e12 (from vibrations of 1.6, 1.8 and 3.5 THz at the site, and 1.7 and 3.8 THz across the saddle)", "r²SCAN+rVV10": "6.1e8, 2.9e9, 1.8e10, 4.7e10", "PBEsol": "3.3e8, 1.8e9, 1.2e10, 3.6e10", "RPBE": "8.0e8, 3.6e9, 2.1e10, 5.3e10", "fastest_over_slowest": "2.4, 2, 1.7, 1.5"}, "exchange with a surface atom": {"prefactor": "1.5e12, 1.5e12, 1.5e12, 1.5e12 (assumed to be that for hopping in the easiest direction, so these rates may be tenfold off or more)", "r²SCAN+rVV10": "2.9e-1, 1.1e2, 8.6e4, 3.6e6", "PBEsol": "2.5e0, 5.8e2, 2.9e5, 9.2e6", "RPBE": "6.3e1, 7.7e3, 1.8e6, 3.8e7", "fastest_over_slowest": "2.2e2, 73, 21, 11"}}, "routes_in_r²SCAN+rVV10": {"barrier for hopping, in the easiest direction": "Routes of this height span the whole plane. On the corrected potential one of them has 4 moves, of 0.8, 2.1, 0.6 and 2.1 Å, and advances by (-2.5, 4.4) Å.", "barrier for exchange with a surface atom": "On the corrected potential the Cu atom that is pushed out ends 2.5 Å from where the adatom was."}, "sites_and_saddles_in_r²SCAN+rVV10": {"lowest site": {"place": "0.4 Å from an hcp hollow (above an atom of the second layer)", "nearest_neighbours_A": "1 Cu at 2.42, 2 Cu at 2.58", "height_over_the_clean_slab's_outermost_atom_A": 1.68, "most_displaced_atom_of_the_slab": "Au, by 0.31 Å", "adatom's_Bader_charge_e": 0.44, "adatom's_Hirshfeld_moment_muB": 3.57, "cell's_moment_muB": 4.64, "change_in_the_work_function_eV": -0.57, "atoms_around_the_adatom_A": "W 0.00 0.00 0.00; Cu 0.98 0.57 -2.14; Cu -0.41 -1.69 -1.91; Cu -1.67 0.50 -1.91; Au 2.08 -1.64 -1.38; Au -0.38 2.62 -1.38; Au -2.94 -1.70 -1.64; Cu 3.41 0.49 -1.90; Cu 2.13 2.71 -1.90; Cu -0.39 -0.22 -4.00"}, "saddle of the hop": {"energy_over_the_lowest_site_eV": 0.201, "place": "the site atop an atom", "nearest_neighbours_A": "1 Cu at 2.34", "height_over_the_clean_slab's_outermost_atom_A": 1.71, "most_displaced_atom_of_the_slab": "Cu, by 0.42 Å", "adatom's_Bader_charge_e": 0.47, "adatom's_Hirshfeld_moment_muB": 3.64, "cell's_moment_muB": 4.57, "change_in_the_work_function_eV": -0.54, "adatom's_rough_share_of_the_motion_along_the_path": 0.93, "atoms_around_the_adatom_A": "W 0.00 0.00 0.00; Cu -0.02 -0.01 -2.34; Au -1.27 2.13 -1.40; Au 1.21 -2.17 -1.40; Cu 1.21 2.14 -1.84; Cu 2.46 -0.02 -1.85; Cu -2.51 -0.02 -1.85; Cu -1.28 -2.17 -1.85"}, "saddle of the exchange": {"energy_over_the_lowest_site_eV": 0.752, "nearest_neighbours_A": "3 Cu at 2.44", "height_over_the_clean_slab's_outermost_atom_A": 1.57, "most_displaced_atom_of_the_slab": "Cu, by 1.45 Å, with its neighbours 2 Cu at 2.36, 1 W at 2.44, 2 Au at 2.60 Å", "adatom's_Bader_charge_e": 0.5, "adatom's_Hirshfeld_moment_muB": 3.2, "cell's_moment_muB": 4.25, "change_in_the_work_function_eV": -0.44, "adatom's_rough_share_of_the_motion_along_the_path": 0.3, "atoms_around_the_adatom_A": "W 0.00 0.00 0.00; Cu 0.02 -2.38 -0.54; Cu -1.31 0.65 -1.95; Cu 1.34 0.64 -1.94; Au 0.02 2.75 -1.35; Au -2.32 -1.60 -1.37; Au 2.36 -1.60 -1.38; Cu 0.01 -0.16 -3.87; Cu -2.49 2.76 -1.79; Cu 2.52 2.76 -1.79; Cu -3.76 0.50 -1.78"}, "end of the exchange": {"energy_over_the_lowest_site_eV": -1.615, "nearest_neighbours_A": "1 Cu at 2.46, 3 Cu at 2.51, 1 Cu at 2.53, 1 Cu at 2.54, 2 Cu at 2.58, 2 Au at 2.62", "height_over_the_clean_slab's_outermost_atom_A": -0.26, "most_displaced_atom_of_the_slab": "Cu, by 2.41 Å, with its neighbours 1 Cu at 2.36, 1 W at 2.46, 1 Cu at 2.52 Å", "place": "in the place of the atom that it pushed out", "adatom's_Bader_charge_e": 0.75, "adatom's_Hirshfeld_moment_muB": 0.0, "change_in_the_work_function_eV": -0.36, "atoms_around_the_adatom_A": "W 0.00 0.00 0.00; Cu -0.25 -1.46 1.95; Cu -1.24 -0.76 -2.04; Cu 0.03 1.46 -2.04; Cu -1.25 2.18 0.09; Cu 1.32 -0.76 -2.02; Cu 1.31 2.18 0.07; Cu 1.31 -2.21 0.13; Cu -1.30 -2.23 -0.02; Au -2.46 -0.03 0.89; Au 2.59 -0.02 0.41; Cu -2.47 1.41 -1.98; Cu 0.05 -2.92 -2.01; Cu 2.56 1.43 -2.00"}, "other site 1": {"energy_over_the_lowest_site_eV": 0.009, "place": "0.4 Å from an fcc hollow (above no atom of the second layer)", "nearest_neighbours_A": "1 Cu at 2.44, 2 Cu at 2.57", "height_over_the_clean_slab's_outermost_atom_A": 1.7, "most_displaced_atom_of_the_slab": "Au, by 0.29 Å", "adatom's_Bader_charge_e": 0.42, "adatom's_Hirshfeld_moment_muB": 3.64, "cell's_moment_muB": 4.75, "change_in_the_work_function_eV": -0.59, "atoms_around_the_adatom_A": "W 0.00 0.00 0.00; Cu 0.00 1.20 -2.12; Cu 1.27 -1.11 -1.94; Cu -1.28 -1.11 -1.94; Au 2.46 1.07 -1.42; Au -2.47 1.07 -1.43; Au 0.00 -3.30 -1.64; Cu 1.27 3.29 -1.91; Cu -1.28 3.29 -1.91"}}, "clean_surface": {"work_function_eV": {"r²SCAN+rVV10": 5.05, "PBEsol": 5.06, "RPBE": 4.75}, "top_layer's_d_band_centre_from_the_Fermi_level_eV": {"r²SCAN+rVV10": {"Au": -4.49, "Cu": -2.69}}}, "free_atom": {"moment_muB": {"r²SCAN+rVV10": 6.0, "PBEsol": 6.0, "RPBE": 6.0}, "note": "Each is that method's lowest state, while the real atom has 4 unpaired electrons (by ASE's table)."}, "run_times": ["r²SCAN+rVV10 relaxation of a bulk metal in the DFT code (1 atoms): 8 s on 8 vCPUs (AMD EPYC).", "r²SCAN+rVV10 relaxation of a clean slab (64 atoms): 315 s on 16 vCPUs (AMD EPYC).", "search for sites and paths on the learned potential PET-MAD-S v1.6.0 (65 atoms): 329 s on 8 vCPUs (Intel Xeon).", "r²SCAN+rVV10 single points that steer the search in the DFT code, 13 runs (65 atoms): 10 to 19 s each on one H100.", "search for sites and paths on the learned potential PET-OMat-S v1.0.0, corrected to the DFT points so far, 5 runs (65 atoms): 209 to 378 s each on 8 vCPUs (AMD EPYC, Intel Xeon).", "r²SCAN+rVV10 points that settle a minimum, and its search for lower states, in the DFT code, 4 runs (65 atoms): 29 to 46 s each on one H100.", "r²SCAN+rVV10 points that settle a saddle, and its search for lower states, in the DFT code, 2 runs (65 atoms): 32 to 121 s each on one H100.", "r²SCAN+rVV10 single point of a clean slab, with the search for lower states, in the DFT code (64 atoms): 430 s on 16 vCPUs (Intel Xeon).", "r²SCAN+rVV10 states of a free atom in the DFT code (1 atoms): 31 s on 8 vCPUs (AMD EPYC).", "r²SCAN+rVV10 single points for the adatom's vibrations in the DFT code, 2 runs (65 atoms): 27 to 28 s each on one H100.", "PBEsol relaxation of a bulk metal in the DFT code (1 atoms): 7 s on 8 vCPUs (AMD EPYC).", "PBEsol relaxation of a clean slab, 2 runs (64 atoms): 57 to 538 s each on 16 vCPUs (Intel Xeon).", "PBEsol single point of a clean slab, with the search for lower states, in the DFT code (64 atoms): 244 s on 16 vCPUs (AMD EPYC).", "PBEsol states of a free atom in the DFT code (1 atoms): 13 s on 8 vCPUs (AMD EPYC).", "PBEsol points that settle a minimum, and its search for lower states, in the DFT code, 2 runs (65 atoms): 26 to 36 s each on one H100.", "PBEsol points that settle a saddle, and its search for lower states, in the DFT code, 2 runs (65 atoms): 30 to 37 s each on one H100.", "RPBE relaxation of a bulk metal in the DFT code (1 atoms): 6 s on 8 vCPUs (AMD EPYC).", "RPBE relaxation of a clean slab, 2 runs (64 atoms): 57 to 257 s each on 16 vCPUs (Intel Xeon).", "RPBE single point of a clean slab, with the search for lower states, in the DFT code (64 atoms): 231 s on 16 vCPUs (Intel Xeon).", "RPBE states of a free atom in the DFT code (1 atoms): 13 s on 8 vCPUs (AMD EPYC).", "RPBE points that settle a minimum, and its search for lower states, in the DFT code, 2 runs (65 atoms): 36 to 39 s each on one H100.", "RPBE points that settle a saddle, and its search for lower states, in the DFT code, 2 runs (65 atoms): 36 to 48 s each on one H100."]}